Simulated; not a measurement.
{"formula": "Cs2NaAs", "space_group": "P6_3/mmc", "property": "relaxed structure and formation energy", "method": {"name": "r²SCAN+rVV10", "program": "dft", "known_error": "On compounds with a large volume per atom in our tests, it missed measured formation enthalpies by 0.06 eV per atom and volumes by 1.7% on average. Its competing phases and elements may have used any of our builds. Put on one zero, their energies agreed within 0.13 meV per atom in nine of ten, but about one magnetic run in fifty ended in another state."}, "notes": ["The hull is built from a list of measured and predicted phases of these elements, in the same method. Most of those were relaxed by a learned potential and then loosely by DFT, which in a few left the potential's cell as it was.", "The formation energy is relative to bcc Cs, bcc Na and grey As.", "Our list of phases has no other structure of this formula, so none was compared."], "caution": "Some of these results are doubtful; see the notes after them.", "values": {"formation_energy_eV_per_atom": -0.494, "energy_above_hull_meV_per_atom": 0, "cohesive_energy_eV_per_atom": 1.93, "band_gap_eV": 0.69, "gap_is_direct": false, "least_direct_gap_eV": 0.75, "density_g_per_cm3": 3.87, "volume_Å3_per_atom": 39.0, "magnetic_order": "none", "dimensions_of_bonding": 3, "is_polar": false, "nearest_neighbours_Å": {"Na–As": 3.14, "Cs–Na": 3.7}, "neighbours": {"Cs": "3 Na at 3.70 Å, 4 As (3 at 3.70 and 1 at 4.14 Å) and 4 Cs (3 at 3.83 and 1 at 3.91 Å)", "Na": "3 As at 3.14 Å and 6 Cs at 3.70 Å [NaAs₃ trigonal plane]", "As": "3 Na at 3.14 Å and 8 Cs (6 at 3.70 and 2 at 4.14 Å)"}, "lowest_mixture_of_other_formulas": [{"formula": "Cs3As", "space_group": "P6_3cm", "share_of_atoms": 0.667, "formation_energy_eV_per_atom": -0.464, "structure_is_from": "the Materials Project"}, {"formula": "Na3As", "space_group": "P6_3/mmc", "share_of_atoms": 0.333, "formation_energy_eV_per_atom": -0.544, "structure_is_from": "the Materials Project"}], "energy_above_that_mixture_meV_per_atom": -3}, "structure": {"cell": {"a": 5.436, "c": 12.195}, "sites": [["Cs", "4f", "1/3", "2/3", 0.5898], ["Na", "2b", 0, 0, 0.25], ["As", "2c", "1/3", "2/3", 0.25]], "relaxed_in": "r²SCAN+rVV10", "before_relaxation": {"source": "a calculated one, made by putting other elements into a structure from the Materials Project or the Crystallography Open Database and relaxing it with the learned potential PET-OMat", "space_group": "P6_3/mmc", "cell": {"a": 5.364, "c": 14.823}, "sites": [["Cs", "4f", "1/3", "2/3", 0.6088], ["Na", "2b", 0, 0, 0.25], ["As", "2c", "1/3", "2/3", 0.25]]}}, "notes_on_the_results": {"notes": ["DFT reaches this structure both by itself and after a learned potential has taken the relaxation's first steps. No distortion of lower symmetry was looked for, except any that an order of spins or orbitals brings, so the crystal may be unstable against one.", "With a gap as narrow as this crystal's, r²SCAN+rVV10 can put the wrong valley lowest, as it does in Ge.", "The crystal's relaxation moved far from the starting structure.", "Through its 3 As, Na shares corners with 6 Na (Na–As–Na 120°). That count leaves out Cs.", "No moments survive from a start with parallel spins.", "The band gap is indirect, from H to Γ. The least direct gap lies at Γ.", "At its size, the gap in r²SCAN+rVV10 is typically 20 to 40% too narrow, by our tests, and can be under half the real one."]}, "run_times": {"relaxation_and_ground_state": ["The learned potential PET-MAD, first guess at the structure, which DFT may not use (8 atoms): 14 s on 4 vCPUs (Intel Xeon).", "r²SCAN+rVV10 single point, 2 runs (8 atoms, spin-polarised): 9 s (32 k-points) and 12 s (50 k-points) on 4 vCPUs (Intel Xeon).", "r²SCAN+rVV10 relaxation, 3 runs (8 atoms): from 14 s (50 k-points, 2 steps) to 31 s (50 k-points, 7 steps) on 4 vCPUs (Intel Xeon), summing to 76 s.", "r²SCAN+rVV10 relaxation (8 atoms, 147 k-points, 4 steps): 7 s on 16 vCPUs (Intel Xeon).", "r²SCAN+rVV10 single point with band energies (8 atoms, 108 k-points, bands at 61 k-points): 6 s on 16 vCPUs (Intel Xeon).", "r²SCAN+rVV10 single point with band energies, 2 runs (8 atoms, 108 k-points): 17 s (bands at 12 k-points) and 19 s (bands at 18 k-points) on 4 vCPUs (Intel Xeon).", "Together these used 13 vCPU-minutes."]}}